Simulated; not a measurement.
{"material": "amorphous SiO₂/largely crystalline HfO₂ with an oxide layer of 50% Rb and 50% Ta", "family": "dipole layers between amorphous silica and largely crystalline hafnia", "design": {"dopant": "Rb", "codopant": "Ta", "share": 50}, "added_cations_1e14_per_cm2": {"Rb": 3.63, "Ta": 3.63}, "method": "Learned potentials made this structure. NEP89 quenched the two films, and PET-MAD relaxed them, and then, with every mass set to 25 u, melted the middle of the stack at 5000 K, held it at 3200 K for 4.5 ps, cooled it to 1400 K in 9 ps and then to 100 K, and relaxed it. r²SCAN at 500 eV (PAW, Γ point, dipole correction) then relaxed it for up to 12 steps, towards 0.12 eV/Å. Atoms tagged 0 stayed where the potentials put them, and those tagged 2 moved as one body. The undoped stacks' and crystalline oxides' values were calculated beforehand in the DFT code, with the same PAW files. A threshold shift is the vacuum step of a blank, which is the same stack with a layer of HfO₂, less this stack's.", "check_against_measurements": "This method missed its check: for six elements, differences between mean shifts were 0.32 V off, where 0.25 was allowed and predicting no change gives 0.44. That supports a large change's direction, and not its size. The other quantities are unchecked. No measured shift was compared for Rb.", "limits": "There is no silicon channel, gate metal or fixed charge, and the layer was put at the interface by hand. The potentials have no explicit long-range electrostatics. PET-MAD's energies favour large dipoles more than r²SCAN's do, so it probably exaggerates differences between layers. The slab's free faces can set its gap. The melt's height is fixed by an assumed volume for each oxide, which the added thickness mostly repeats.", "note": "This is one small glass. Its step scatters from glass to glass by 0.6 to 1.2 V, depending on the layer, so only the mean of many is a prediction. A state's shares are as the DFT code divides it among the atoms, and another division would give other shares.", "zero_of_the_shifts": "The blank only adds HfO₂ to HfO₂, which should shift nothing, yet its vacuum step lies 0.26 ± 0.05 V from that of the stack with no layer, for an unknown cause. So the zero of these shifts is unsure by about that much, and those from the blank were mostly more negative than the measured ones.", "threshold_shift_of_all_cells_V": {"mean": -1.18, "standard_error": 0.084, "cells": 128, "mean_from_the_stack_with_no_layer": -0.916}, "r2SCAN": {"vacuum_step_hafnia_less_silica_eV": 0.325, "slab_gap_eV": 3.862, "highest_filled_state_shares": {"O": 0.95, "Si": 0.0, "Hf": 0.04, "Rb": 0.0, "Ta": 0.0}, "lowest_empty_state_shares": {"O": 0.66, "Si": 0.32, "Hf": 0.0, "Rb": 0.02, "Ta": 0.01}, "threshold_shift_V": -1.874, "largest_force_left_eV_per_angstrom": 0.052, "dopants": {"Rb": {"effective_coordination_number": 6.62, "oxygen_bond_angstrom": 2.962, "share_of_its_oxygens_on_Si": 0.46, "share_of_its_oxygens_on_Hf": 0.38}, "Ta": {"effective_coordination_number": 4.54, "oxygen_bond_angstrom": 1.908, "share_of_its_oxygens_on_Si": 0.17, "share_of_its_oxygens_on_Hf": 0.61}}, "Si_O_Si_bridges": 46, "oxygens_on_one_Si": 4, "O_O_bonds": 0}, "structure_from_the_learned_potentials": {"cell_angstrom": [10.5, 10.5, 30.0], "elements": "O O Si O O O O O O O Si O O O Si Si O O Si Si O O Si Si O O Si O Si Si O Si Si Si Si Si O Si Si O Si O Si O O O O O Si O O O O O O Si O O O O O O O Si O O Si O O O O O Hf O O Hf O O O O O Hf Hf Hf O Hf O O O O Hf O O O Hf O O Hf Hf O O O O O O O Hf O O O Hf Hf Hf O O O O O O O O Hf O O O Hf Hf Hf O Hf O Hf O O Hf O O O O Hf Hf Hf O O O O Rb O O O Ta O O Ta Rb Rb O Ta Rb O O O Ta O", "tags": "01011101001011010000100101111100011100000000010100001111011111011111100021121221221111222221221111221121121221112112212122112112122221121122122111111111111111111111", "positions_angstrom": [[8.918, 8.432, 8.638], [3.517, 0.039, 12.613], [9.775, 1.052, 7.404], [7.962, 10.121, 10.388], [9.962, 8.275, 11.048], [5.708, 0.653, 11.356], [4.837, 8.443, 8.236], [0.96, 5.066, 11.993], [6.283, 1.078, 8.851], [0.777, 1.049, 6.816], [6.696, 7.663, 12.453], [5.702, 6.305, 5.807], [1.261, 9.849, 10.222], [4.902, 6.652, 10.214], [7.134, 6.383, 6.679], [2.204, 10.092, 13.496], [3.78, 4.45, 5.552], [2.109, 9.531, 5.692], [1.842, 8.138, 6.533], [5.511, 2.351, 8.206], [7.588, 7.632, 13.799], [2.535, 3.349, 7.506], [4.111, 5.93, 6.203], [7.849, 3.852, 10.622], [6.579, 3.515, 7.983], [1.549, 8.826, 12.665], [0.661, 0.881, 10.1], [3.647, 5.183, 11.808], [1.064, 8.488, 11.137], [8.595, 8.625, 10.228], [4.159, 5.885, 7.827], [8.142, 3.76, 7.705], [2.794, 3.078, 9.075], [10.247, 1.455, 13.083], [2.188, 5.488, 11.04], [10.12, 4.536, 12.737], [8.94, 2.442, 7.104], [2.239, 0.499, 6.39], [9.228, 8.556, 7.047], [8.087, 7.658, 6.278], [5.133, 6.892, 8.67], [8.111, 5.044, 6.68], [3.501, 2.99, 6.241], [4.367, 2.756, 9.274], [4.866, 2.257, 6.731], [10.476, 1.302, 11.47], [2.849, 6.98, 5.884], [6.305, 4.45, 10.814], [3.508, 9.333, 8.565], [3.264, 0.193, 7.671], [6.653, 6.576, 8.222], [2.259, 8.384, 8.102], [7.513, 7.685, 11.027], [1.895, 7.1, 10.738], [10.454, 3.086, 13.334], [4.619, 9.967, 11.568], [0.204, 7.961, 6.59], [2.301, 4.482, 9.778], [7.652, 2.252, 10.814], [5.859, 6.257, 12.596], [5.479, 8.783, 12.316], [1.142, 0.781, 13.701], [8.663, 4.085, 9.216], [6.955, 0.874, 10.331], [3.86, 9.64, 10.155], [8.799, 4.461, 11.775], [5.189, 5.529, 11.333], [1.88, 1.876, 9.678], [9.767, 5.574, 13.94], [9.102, 10.183, 6.795], [2.8, 1.732, 5.459], [9.939, 0.973, 9.024], [10.276, 8.004, 24.114], [5.041, 8.021, 20.155], [1.568, 10.449, 20.744], [6.776, 2.756, 24.117], [3.034, 7.723, 18.76], [1.529, 4.05, 24.489], [3.276, 1.281, 22.727], [7.293, 5.153, 18.682], [10.274, 9.256, 22.531], [3.276, 2.755, 24.115], [5.097, 1.294, 19.284], [10.214, 9.068, 20.336], [4.549, 8.668, 16.855], [8.74, 6.693, 18.339], [8.526, 1.611, 24.541], [3.276, 6.532, 22.729], [6.777, 6.531, 22.729], [8.524, 9.3, 24.489], [8.526, 5.419, 23.016], [4.958, 2.599, 20.754], [10.277, 6.534, 22.725], [1.525, 1.609, 24.539], [1.389, 1.226, 19.087], [2.706, 4.279, 15.911], [10.168, 0.043, 18.917], [10.223, 3.88, 20.404], [3.276, 8.005, 24.116], [5.026, 1.609, 24.54], [1.489, 7.93, 20.769], [6.803, 7.856, 18.401], [10.275, 1.282, 22.728], [1.819, 0.846, 17.103], [8.945, 5.138, 16.681], [5.027, 6.859, 24.541], [7.28, 3.869, 17.086], [6.775, 9.255, 22.532], [10.275, 4.006, 22.534], [8.517, 10.375, 20.874], [6.883, 9.094, 20.314], [8.537, 1.397, 18.981], [6.777, 8.004, 24.116], [1.532, 5.196, 20.938], [5.003, 10.428, 20.874], [5.022, 4.05, 24.489], [8.522, 4.051, 24.491], [8.292, 2.16, 17.08], [6.776, 1.282, 22.729], [1.635, 2.684, 20.52], [8.528, 6.859, 24.541], [5.026, 0.169, 23.016], [0.017, 7.804, 18.636], [10.356, 2.533, 18.8], [3.276, 4.005, 22.531], [3.321, 3.851, 20.45], [6.794, 4.063, 20.43], [1.525, 0.169, 23.014], [5.038, 5.135, 20.83], [5.026, 5.419, 23.016], [5.025, 9.299, 24.489], [8.524, 0.17, 23.016], [6.776, 4.004, 22.533], [3.539, 2.612, 18.57], [3.23, 9.067, 20.423], [1.524, 9.3, 24.487], [8.492, 2.67, 20.508], [8.524, 5.11, 20.977], [3.276, 9.254, 22.532], [10.276, 2.755, 24.117], [1.454, 6.49, 19.344], [1.525, 5.42, 23.016], [1.525, 6.859, 24.541], [8.564, 7.548, 16.438], [4.81, 5.865, 17.279], [3.442, 10.408, 18.812], [7.661, 10.042, 15.776], [6.805, 0.1, 18.916], [2.862, 5.025, 18.776], [8.908, 0.959, 13.705], [4.955, 7.462, 18.212], [10.271, 5.333, 18.994], [5.409, 3.427, 16.471], [3.349, 10.296, 16.714], [6.263, 2.34, 13.85], [3.62, 6.683, 14.582], [4.69, 0.908, 16.484], [3.847, 4.116, 17.247], [0.287, 3.016, 16.069], [6.971, 5.031, 15.162], [6.561, 2.718, 18.82], [8.531, 7.882, 20.196], [8.37, 6.214, 15.112], [2.753, 9.628, 14.949]]}, "structure_after_r2SCAN": {"cell_angstrom": [10.5, 10.5, 30.0], "elements": "O O Si O O O O O O O Si O O O Si Si O O Si Si O O Si Si O O Si O Si Si O Si Si Si Si Si O Si Si O Si O Si O O O O O Si O O O O O O Si O O O O O O O Si O O Si O O O O O Hf O O Hf O O O O O Hf Hf Hf O Hf O O O O Hf O O O Hf O O Hf Hf O O O O O O O Hf O O O Hf Hf Hf O O O O O O O O Hf O O O Hf Hf Hf O Hf O Hf O O Hf O O O O Hf Hf Hf O O O O Rb O O O Ta O O Ta Rb Rb O Ta Rb O O O Ta O", "tags": "01011101001011010000100101111100011100000000010100001111011111011111100021121221221111222221221111221121121221112112212122112112122221121122122111111111111111111111", "positions_angstrom": [[8.918, 8.432, 8.638], [3.44, 0.049, 12.58], [9.775, 1.052, 7.404], [7.956, 10.147, 10.378], [9.921, 8.27, 11.043], [5.673, 0.664, 11.347], [4.837, 8.443, 8.236], [0.95, 4.963, 11.869], [6.283, 1.078, 8.851], [0.777, 1.049, 6.816], [6.674, 7.716, 12.402], [5.702, 6.305, 5.807], [1.224, 9.849, 10.223], [4.878, 6.667, 10.207], [7.134, 6.383, 6.679], [2.131, 10.114, 13.482], [3.78, 4.45, 5.552], [2.109, 9.531, 5.692], [1.842, 8.138, 6.533], [5.511, 2.351, 8.206], [7.622, 7.782, 13.688], [2.535, 3.349, 7.506], [4.111, 5.93, 6.203], [7.824, 3.869, 10.614], [6.579, 3.515, 7.983], [1.487, 8.836, 12.661], [0.66, 0.893, 10.1], [3.641, 5.203, 11.797], [1.022, 8.486, 11.14], [8.57, 8.644, 10.218], [4.159, 5.885, 7.827], [8.142, 3.76, 7.705], [2.794, 3.078, 9.075], [10.188, 1.489, 13.05], [2.19, 5.488, 11.011], [10.109, 4.564, 12.675], [8.94, 2.442, 7.104], [2.239, 0.499, 6.39], [9.228, 8.556, 7.047], [8.087, 7.658, 6.278], [5.133, 6.892, 8.67], [8.111, 5.044, 6.68], [3.501, 2.99, 6.241], [4.367, 2.756, 9.274], [4.866, 2.257, 6.731], [10.487, 1.378, 11.444], [2.849, 6.98, 5.884], [6.281, 4.469, 10.782], [3.508, 9.333, 8.565], [3.264, 0.193, 7.671], [6.653, 6.576, 8.222], [2.259, 8.384, 8.102], [7.447, 7.712, 10.948], [1.86, 7.1, 10.743], [10.359, 3.121, 13.331], [4.568, 9.992, 11.564], [0.204, 7.961, 6.59], [2.343, 4.505, 9.734], [7.619, 2.273, 10.808], [5.877, 6.29, 12.566], [5.412, 8.787, 12.284], [1.074, 0.808, 13.675], [8.663, 4.085, 9.216], [6.933, 0.886, 10.345], [3.83, 9.652, 10.143], [8.761, 4.496, 11.756], [5.18, 5.549, 11.328], [1.888, 1.871, 9.66], [9.875, 5.72, 13.776], [9.102, 10.183, 6.795], [2.8, 1.732, 5.459], [9.939, 0.973, 9.024], [10.492, 8.359, 23.9], [5.232, 8.359, 19.955], [1.805, 10.796, 20.517], [6.992, 3.111, 23.902], [3.237, 8.085, 18.52], [1.745, 4.404, 24.274], [3.492, 1.636, 22.513], [7.494, 5.462, 18.464], [10.49, 9.61, 22.316], [3.492, 3.11, 23.9], [5.306, 1.641, 19.148], [10.438, 9.404, 20.136], [4.827, 9.006, 16.677], [8.937, 7.008, 18.223], [8.742, 1.965, 24.327], [3.492, 6.886, 22.515], [6.993, 6.886, 22.514], [8.74, 9.654, 24.274], [8.742, 5.773, 22.802], [5.143, 2.941, 20.596], [10.493, 6.888, 22.511], [1.741, 1.963, 24.325], [1.612, 1.579, 18.892], [2.932, 4.556, 15.684], [10.398, 0.371, 18.722], [10.441, 4.218, 20.201], [3.492, 8.36, 23.902], [5.241, 1.964, 24.326], [1.716, 8.275, 20.558], [7.005, 8.174, 18.249], [10.491, 1.637, 22.514], [2.001, 1.137, 16.914], [9.162, 5.324, 16.476], [5.242, 7.214, 24.326], [7.483, 4.108, 16.92], [6.991, 9.609, 22.318], [10.491, 4.361, 22.32], [8.724, 10.724, 20.644], [7.077, 9.425, 20.116], [8.762, 1.696, 18.834], [6.993, 8.358, 23.901], [1.754, 5.55, 20.716], [5.216, 10.756, 20.677], [5.238, 4.404, 24.275], [8.738, 4.406, 24.276], [8.481, 2.404, 16.908], [6.992, 1.636, 22.514], [1.849, 3.035, 20.32], [8.744, 7.213, 24.327], [5.242, 0.523, 22.801], [0.216, 8.135, 18.449], [10.563, 2.857, 18.617], [3.492, 4.36, 22.316], [3.53, 4.207, 20.252], [7.015, 4.415, 20.23], [1.74, 0.524, 22.799], [5.248, 5.49, 20.585], [5.242, 5.774, 22.802], [5.241, 9.654, 24.275], [8.74, 0.525, 22.801], [6.991, 4.359, 22.318], [3.738, 2.924, 18.38], [3.444, 9.416, 20.208], [1.74, 9.654, 24.272], [8.711, 3.02, 20.318], [8.74, 5.481, 20.74], [3.492, 9.608, 22.317], [10.492, 3.11, 23.902], [1.67, 6.836, 19.134], [1.741, 5.774, 22.802], [1.74, 7.213, 24.326], [8.744, 7.764, 16.299], [5.014, 6.168, 17.058], [3.728, 10.755, 18.566], [7.618, 10.212, 15.734], [6.993, 0.429, 18.718], [3.065, 5.358, 18.548], [8.819, 0.968, 13.567], [5.162, 7.766, 18.023], [10.499, 5.657, 18.772], [5.592, 3.627, 16.35], [3.475, 10.538, 16.482], [6.271, 2.484, 13.802], [3.74, 6.966, 14.476], [4.639, 1.126, 15.766], [4.051, 4.422, 17.046], [0.527, 3.327, 15.943], [7.112, 5.252, 15.053], [6.771, 3.04, 18.667], [8.746, 8.228, 20.011], [8.53, 6.406, 14.996], [2.663, 9.617, 14.923]]}, "run_times": ["melt and quench of 2 cells with the learned potential PET-MAD, 64 runs (164 atoms): 2,657 to 6,683 s each on 4 vCPUs (AMD EPYC, Intel Xeon).", "r²SCAN relaxation, 128 runs (164 atoms): 102 to 1,099 s each on 16 vCPUs (AMD EPYC, Intel Xeon).", "HSE06 single point, 4 runs (164 atoms): 450 to 1,037 s each on 16 vCPUs (AMD EPYC, Intel Xeon)."]}